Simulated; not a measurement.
{"subject": "A step of wet etching: the Si–O bond of Si(OSiH₃)(CH₃)₂–OSiH₃, attacked in water by F⁻ with NH₄⁺, with 3 further water molecules", "context": "The cluster is a free molecule that stands for one site of a low-k organosilicate, with no lattice to hold it. The etchant is met in ammonium fluoride. Clusters and etchants are crossed systematically, so this needn't be a workable etch, and one step's rate isn't a film's etch rate.", "cluster_smiles": "C[Si:1](C)(O[SiH3])[O:2][SiH3]", "etchant_smiles": "[F-:3].[NH4+]", "numbered_atoms": "1 is the centre, 2 leaves it, and 3 or an atom like it attacks. Protons on N, O, S and halogens are free to move, so the names are of the starting forms.", "total_charge": 0, "method": {"search": "A learned potential (OrbMol-v2), with a correction for the solvent that we fitted to DFT, searched at random for the complexes, intermediates and saddles, with protons passing directly or by way of the other molecules. It kept only paths on which the named etchant breaks the named bond, though a water may bind the centre too, and which leave the cluster's other bonds whole. So an attack by another of the molecules, on another bond or on a capping group may be faster. Most of that search ran on a quicker network that we taught to copy the potential, which then refined the lowest. All structures are closed shells, so no path by way of radicals, or of the solid's own electrons and holes, was searched.", "structures_and_vibrations": "B3LYP-D4 in PySCF, in a C-PCM continuum of water with SMD's radii (but at least 2 Å for metals), then converged the lowest candidates, followed each saddle downhill to both its ends by relaxations in short steps, and gave the vibrations, by differences of its forces. Its basis is def2-SVP on H to F, and def2-TZVP on heavier atoms without the main groups' f functions, with diffuse functions on N, chalcogens and halogens. Every structure, vibration and energy here is from DFT or beyond. ", "energies": "Final energies are single points by PySCF, in the def2-TZVPD basis with density fitting, in SMD's continuum of water at 25 °C, with SMD18's radii for Br and I and at least 2 Å for each metal. Elements past Kr have def2's scalar-relativistic core potentials, and there is no other relativity, no spin–orbit coupling and no counterpoise correction. The second continuum is C-PCM, with 1.2 times the van der Waals radii (1.32 Å for H, and at least 2.4 Å for metals) and no surface tensions. The values in a vacuum are on the same structures. There most ions with two or more negative charges don't bind their last electrons, which only the basis holds in. CCSD(T) is a composite estimate of its basis limit in a vacuum, with ωB97M-V's solvation energy added: Hartree–Fock in quadruple zeta, MP2's correlation extrapolated from triple and quadruple zeta (both by PySCF), and Psi4's DLPNO-CCSD(T) less its local MP2 in triple zeta, with its normal cut-offs, but for a tight one on pairs and looser ones on triples. The bases are jun-cc-pV(n+d)Z for H, B to F and Al to Cl, cc-pwCVnZ for the d block, and aug-cc-pwCVnZ less its highest diffuse shell for the heavier p block, with core potentials from Cu on. The d block's outer cores and the heavier p block's d shells are correlated, and other cores are frozen. On 14 small reactions of ours, the local approximation was 0.014 eV (0.6% of their mean size) from canonical CCSD(T) on average, and at most 0.04 eV (3%), and bound every complex a little too weakly.", "charges_and_bond_orders": "Charges, Wiberg's bond orders (both in intrinsic atomic orbitals) and frontier levels are ωB97M-V's in SMD. Atoms are numbered by their lines in that point's own structure, and angles are in degrees.", "free_energies": "A free energy adds to each method's energy the zero-point and thermal terms of a rigid rotor and harmonic oscillator, with Grimme's free-rotor entropy for soft modes, at 1 mol/L. Each state is the lowest arrangement that was found for it, with no symmetry number or entropy of conformers, so values are for one bond. Changes of conformer and of hydrogen bonds, the moves of protons away from an intermediate's centre or within the reactants' and products' complexes, and a metal's uptake of water are all taken to be fast.", "barriers_and_rates": "The barrier is the largest rise in free energy along the path, from the separate reactants, their complex, or any intermediate that is reached before that rise's top. B3LYP-D4, with estimated thermal terms, judges which minima off the path are so reached. But where such a minimum seemed deep enough to raise the barrier, and its way in lay within about 30 kJ/mol of that top, ωB97M-V at 25 °C settles it for all methods. Every method's barrier is along the path that is lowest by ωB97M-V, which needn't be its own lowest. Rates are Eyring's, with no tunnelling or recrossing. The continuum is that of pure water at 25 °C at every temperature, which is a rough stand-in for a hot or concentrated bath, and its own entropy is counted in the energy. Bringing molecules together costs a gas's entropy here, so a barrier from the separate reactants probably grows too fast with temperature, by roughly 15 kJ/mol in 100 K, and these rates give no reliable activation energy."}, "known_errors": "These calculations missed their check against measurements, in every method. On 31 measured rates of molecules in water, ωB97M-V's barriers are 13 kJ/mol (17%) off on average, which is over a hundredfold in rate. It orders 49 of 53 clearly different pairs of molecules' rates rightly, but its differences are about as far off as the measured ones are large. Against 19 etch rates of Si, Ge and their compounds, each taken as one site's barrier, it's 27 kJ/mol (30%) off, and orders only 16 of 21 clear pairs rightly, so it doesn't predict selectivities. Its 22 activation energies are 30 kJ/mol (51%) too low on average. No molecule tested an oxidation, fluoride's attack on Si, or any bond of Si or Ge but Si–O, and nothing tested HfO₂, ZrO₂, a low-k film or any III–V compound but AlN. For Si–O bonds, ωB97M-V's barriers are 13 kJ/mol (19%) too high on average for four methylsiloxanes with H₃O⁺ and OH⁻, but 30 (30%) too low against six etch rates of silica. In our own tests, three new searches in place of the one, with an earlier and less thorough way of following them up, moved 102 barriers by 4 kJ/mol (6%) on average, 13 of them by over 10, and by at most 26. Converging and vibrating the structures again in a triple-zeta basis on every atom moved 21 smaller cases' barriers by 1.2 kJ/mol (1.4%) on average, and by at most 4. The forces leave out the grid's response. Adding it, on a finer grid, moved 34 structures' free energies by 0.3 kJ/mol on average (0.4% of a typical barrier), and by at most 3.", "separate_reactants": {"about": "The zero of every level is the cluster alone at 1 mol/L, and the etchant together with its waters at 1 mol/L, each in the continuum. That leaves out the coming together of F⁻ and NH₄⁺ from a dilute bath, whose free energy is −6 kJ/mol by ωB97M-V at 1 mol/L, from three waters round each. The etchant's waters are arranged as in a further search, for forms with fewer hydrogen bonds, whose softer vibrations lower the free energy. ", "cluster": {"centre": "Si2", "centre's_charge": 1.73, "centre's_neighbours": [{"atoms": "Si2–O6", "group": "O(Si), which leaves", "length_ang": 1.654, "bond_order": 0.71, "charge": -1.01, "hydrogen_bonds_accepted": 0}, {"atoms": "Si2–C1", "group": "CH₃", "length_ang": 1.85, "bond_order": 0.82, "charge": -0.93, "angle_from_the_leaving_atom": 108}, {"atoms": "Si2–C3", "group": "CH₃", "length_ang": 1.85, "bond_order": 0.82, "charge": -0.93, "angle_from_the_leaving_atom": 110}, {"atoms": "Si2–O4", "group": "O(Si)", "length_ang": 1.654, "bond_order": 0.71, "charge": -1.01, "hydrogen_bonds_accepted": 0, "angle_from_the_leaving_atom": 107}], "highest_filled_eV": -10.277, "lowest_empty_eV": 0.916}, "etchant_with_its_waters": {"molecules": "F⁻ + NH₄⁺ + 3 H₂O", "highest_filled_eV": -11.274, "imaginary_modes_counted_as_real_per_cm": ["50i", "33i", "23i", "15i"]}}, "mechanism": "associative: the centre takes a new group, and the bond breaks afterwards", "lowest_path_found": [{"point": "the reactants' complex", "molecules": "Si₃C₂H₁₂O₂ + F⁻ + NH₄⁺ + 3 H₂O", "free_energy_at_25_C_kJ_per_mol": {"ωB97M-V": 48.1, "PBE0-D3(BJ)": 42.9, "r²SCAN-D4": 44.8, "LC-ωPBE-D3(BJ)": 49.3, "ωB97M-V in C-PCM": 47.0}, "energy_without_thermal_terms_by_ωB97M-V_kJ_per_mol": -33.1, "centre": "Si2", "centre's_charge": 1.71, "centre's_neighbours": [{"atoms": "Si2–O6", "group": "O(Si), which leaves", "length_ang": 1.659, "bond_order": 0.71, "charge": -1.0, "hydrogen_bonds_accepted": 1}, {"atoms": "Si2–C1", "group": "CH₃", "length_ang": 1.85, "bond_order": 0.82, "charge": -0.93, "angle_from_the_leaving_atom": 110}, {"atoms": "Si2–C3", "group": "CH₃", "length_ang": 1.848, "bond_order": 0.83, "charge": -0.92, "angle_from_the_leaving_atom": 108}, {"atoms": "Si2–O4", "group": "O(Si)", "length_ang": 1.66, "bond_order": 0.7, "charge": -1.0, "hydrogen_bonds_accepted": 1, "angle_from_the_leaving_atom": 104}]}, {"point": "saddle 1", "what": "Between the two ends of its descents, Si2–F8 forms.", "unstable_mode_per_cm": "94i", "that_mode_mostly_changes": ["Si2–F8"], "free_energy_at_25_C_kJ_per_mol": {"ωB97M-V": 75.6, "PBE0-D3(BJ)": 79.6, "r²SCAN-D4": 74.2, "LC-ωPBE-D3(BJ)": 83.9, "ωB97M-V in C-PCM": 71.5}, "energy_without_thermal_terms_by_ωB97M-V_kJ_per_mol": -9.7, "centre": "Si2", "centre's_charge": 1.68, "centre's_neighbours": [{"atoms": "Si2–O6", "group": "O(Si), which leaves", "length_ang": 1.693, "bond_order": 0.67, "charge": -0.99, "hydrogen_bonds_accepted": 1}, {"atoms": "Si2–C1", "group": "CH₃", "length_ang": 1.867, "bond_order": 0.82, "charge": -0.89, "angle_from_the_leaving_atom": 117}, {"atoms": "Si2–C3", "group": "CH₃", "length_ang": 1.871, "bond_order": 0.81, "charge": -0.9, "angle_from_the_leaving_atom": 117}, {"atoms": "Si2–O4", "group": "O(Si)", "length_ang": 1.737, "bond_order": 0.57, "charge": -1.03, "hydrogen_bonds_accepted": 0, "angle_from_the_leaving_atom": 93}, {"atoms": "Si2–F8", "group": "F", "length_ang": 2.127, "bond_order": 0.23, "charge": -0.65, "hydrogen_bonds_accepted": 2, "angle_from_the_leaving_atom": 81}]}, {"point": "intermediate 1", "what": "an adduct", "molecules": "Si₃C₂H₁₂O₂F⁻ + NH₄⁺ + 3 H₂O", "free_energy_at_25_C_kJ_per_mol": {"ωB97M-V": 71.6, "PBE0-D3(BJ)": 77.8, "r²SCAN-D4": 71.3, "LC-ωPBE-D3(BJ)": 80.5, "ωB97M-V in C-PCM": 67.9}, "energy_without_thermal_terms_by_ωB97M-V_kJ_per_mol": -19.5, "centre": "Si2", "centre's_charge": 1.66, "centre's_neighbours": [{"atoms": "Si2–O6", "group": "O(Si), which leaves", "length_ang": 1.793, "bond_order": 0.52, "charge": -1.02, "hydrogen_bonds_accepted": 1}, {"atoms": "Si2–C1", "group": "CH₃", "length_ang": 1.876, "bond_order": 0.81, "charge": -0.9, "angle_from_the_leaving_atom": 97}, {"atoms": "Si2–C3", "group": "CH₃", "length_ang": 1.876, "bond_order": 0.81, "charge": -0.89, "angle_from_the_leaving_atom": 94}, {"atoms": "Si2–O4", "group": "O(Si)", "length_ang": 1.71, "bond_order": 0.65, "charge": -0.98, "hydrogen_bonds_accepted": 1, "angle_from_the_leaving_atom": 90}, {"atoms": "Si2–F8", "group": "F", "length_ang": 1.923, "bond_order": 0.33, "charge": -0.65, "hydrogen_bonds_accepted": 1, "angle_from_the_leaving_atom": 173}]}, {"point": "saddle 2", "what": "Between the two ends of its descents, Si2–O6 breaks.", "unstable_mode_per_cm": "120i", "that_mode_mostly_changes": ["Si2–O6"], "free_energy_at_25_C_kJ_per_mol": {"ωB97M-V": 89.9, "PBE0-D3(BJ)": 90.2, "r²SCAN-D4": 86.2, "LC-ωPBE-D3(BJ)": 97.9, "ωB97M-V in C-PCM": 84.7}, "energy_without_thermal_terms_by_ωB97M-V_kJ_per_mol": 8.0, "centre": "Si2", "centre's_charge": 1.72, "centre's_neighbours": [{"atoms": "Si2–O6", "group": "O(Si), which leaves", "length_ang": 2.398, "bond_order": 0.18, "charge": -1.02, "hydrogen_bonds_accepted": 2}, {"atoms": "Si2–C1", "group": "CH₃", "length_ang": 1.861, "bond_order": 0.82, "charge": -0.9, "angle_from_the_leaving_atom": 85}, {"atoms": "Si2–C3", "group": "CH₃", "length_ang": 1.862, "bond_order": 0.82, "charge": -0.9, "angle_from_the_leaving_atom": 83}, {"atoms": "Si2–O4", "group": "O(Si)", "length_ang": 1.66, "bond_order": 0.71, "charge": -1.0, "hydrogen_bonds_accepted": 0, "angle_from_the_leaving_atom": 79}, {"atoms": "Si2–F8", "group": "F", "length_ang": 1.697, "bond_order": 0.53, "charge": -0.63, "hydrogen_bonds_accepted": 0, "angle_from_the_leaving_atom": 175}]}, {"point": "the products' complex", "molecules": "Si₂C₂H₉OF + SiH₃O⁻ + NH₄⁺ + 3 H₂O", "free_energy_at_25_C_kJ_per_mol": {"ωB97M-V": 66.4, "PBE0-D3(BJ)": 60.7, "r²SCAN-D4": 56.4, "LC-ωPBE-D3(BJ)": 73.6, "ωB97M-V in C-PCM": 64.2}, "energy_without_thermal_terms_by_ωB97M-V_kJ_per_mol": -10.5, "centre": "Si2", "centre's_charge": 1.77, "centre's_neighbours": [{"atoms": "Si2–O6", "group": "O(Si), which leaves", "length_ang": 4.43, "bond_order": 0, "charge": -1.04, "hydrogen_bonds_accepted": 3}, {"atoms": "Si2–C1", "group": "CH₃", "length_ang": 1.84, "bond_order": 0.84, "charge": -0.92}, {"atoms": "Si2–C3", "group": "CH₃", "length_ang": 1.843, "bond_order": 0.84, "charge": -0.93}, {"atoms": "Si2–O4", "group": "O(Si)", "length_ang": 1.649, "bond_order": 0.73, "charge": -1.0, "hydrogen_bonds_accepted": 1}, {"atoms": "Si2–F8", "group": "F", "length_ang": 1.642, "bond_order": 0.6, "charge": -0.58, "hydrogen_bonds_accepted": 1}], "imaginary_modes_counted_as_real_per_cm": ["8i"]}], "barrier": {"at_25_C_kJ_per_mol": {"ωB97M-V": 89.9, "PBE0-D3(BJ)": 90.2, "r²SCAN-D4": 86.2, "LC-ωPBE-D3(BJ)": 97.9, "ωB97M-V in C-PCM": 84.7}, "range_over_the_methods_kJ_per_mol": 13.2, "that_range_as_percent_of_ωB97M-V's_barrier": 15, "by_ωB97M-V_it_runs": "from the separate reactants to saddle 2", "its_parts_by_ωB97M-V_kJ_per_mol": {"energy_in_a_vacuum": -77.8, "the_continuum": 85.7, "zero_point_energy": 13.4, "thermal_enthalpy": -7.2, "minus_T_times_entropy": 75.7}, "the_same_rise_by_the_structures'_B3LYP-D4_kJ_per_mol": 101.6}, "rates": [{"celsius": 25, "barrier_by_ωB97M-V_kJ_per_mol": 89.9, "log10_of_the_rate_per_second_with_1_mol_per_L_of_etchant_with_its_parts_together": {"ωB97M-V": -3.0, "PBE0-D3(BJ)": -3.0, "r²SCAN-D4": -2.3, "LC-ωPBE-D3(BJ)": -4.4, "ωB97M-V in C-PCM": -2.0}}, {"celsius": 80, "barrier_by_ωB97M-V_kJ_per_mol": 102.7, "log10_of_the_rate_per_second_with_1_mol_per_L_of_etchant_with_its_parts_together": {"ωB97M-V": -2.3, "PBE0-D3(BJ)": -2.4, "r²SCAN-D4": -1.8, "LC-ωPBE-D3(BJ)": -3.5, "ωB97M-V in C-PCM": -1.6}}], "net_reaction": {"about": "That bond's reaction with the neutral reagent, between separate molecules in the continuum with no explicit water, each at 1 mol/L but for water, which is pure. Against eight measured equilibria, ωB97M-V's net reactions are 28 kJ/mol (109%) too favourable for the four in which HF replaces a borate's OH, and 6 (47%) off on average for the rest. Against the NBS tables (Wagman et al., J. Phys. Chem. Ref. Data 11, Suppl. 2, 1982), ωB97M-V in SMD hydrates a lone HF 14 kJ/mol (43%) too weakly, and a water 4 kJ/mol (16%) too strongly, which by itself makes the side with HF too high.", "smiles": "C[Si](C)(O[SiH3])O[SiH3] + F >> C[Si](C)(F)O[SiH3] + O[SiH3]", "free_energy_at_25_C_kJ_per_mol": {"ωB97M-V": -33.5, "PBE0-D3(BJ)": -30.7, "r²SCAN-D4": -35.9, "LC-ωPBE-D3(BJ)": -29.4, "CCSD(T)": -31.5, "ωB97M-V in C-PCM": -30.3}, "energy_without_thermal_terms_by_ωB97M-V_kJ_per_mol": -27.9}, "starts_in_the_search": 10994, "series": ["Si–OSiH₃, with OSiH₃ or CH₃ on the centre, in which what changes is the number of CH₃ groups on the centre", "Si(OSiH₃)(CH₃)₂–OSiH₃ with each etchant"], "structures_ang": {"the separate cluster": ["C -1.572 1.628 0.412", "Si -0.654 0.031 0.231", "C -1.641 -1.465 0.690", "O -0.152 -0.156 -1.334", "Si 0.835 0.438 -2.504", "O 0.704 0.120 1.170", "Si 2.152 -0.590 1.481", "H -1.893 1.777 1.455", "H -0.937 2.481 0.121", "H -2.470 1.632 -0.228", "H -1.970 -1.404 1.740", "H -1.042 -2.383 0.568", "H -2.537 -1.551 0.054", "H 1.869 1.322 -1.912", "H 0.035 1.211 -3.486", "H 1.493 -0.697 -3.194", "H 2.874 -0.858 0.212", "H 1.954 -1.871 2.204", "H 2.950 0.334 2.321"], "the reactants' complex": ["C -2.098 2.740 0.297", "Si -1.336 1.135 -0.216", "C -1.893 0.514 -1.864", "O 0.319 1.277 -0.204", "Si 1.554 1.985 -1.042", "O -1.656 -0.036 0.916", "Si -2.205 -0.203 2.467", "F 2.065 -2.249 1.564", "N -0.063 -2.393 0.041", "O 1.457 0.207 2.299", "O 1.392 -1.523 -2.251", "O 3.496 -1.635 -0.505", "H -3.195 2.648 0.367", "H -1.713 3.067 1.277", "H -1.868 3.525 -0.442", "H -2.988 0.389 -1.877", "H -1.429 -0.457 -2.098", "H -1.620 1.226 -2.660", "H 1.630 3.424 -0.690", "H 1.327 1.851 -2.500", "H 2.813 1.313 -0.656", "H -1.671 -1.479 2.993", "H -1.748 0.930 3.305", "H -3.687 -0.245 2.463", "H -0.519 -3.308 0.003", "H -0.742 -1.680 0.344", "H 0.761 -2.408 0.716", "H 0.308 -2.139 -0.899", "H 1.029 0.558 1.499", "H 1.698 -0.724 2.055", "H 2.217 -1.551 -1.702", "H 1.544 -2.155 -2.970", "H 2.991 -1.863 0.329", "H 3.831 -0.737 -0.359"], "saddle 1": ["C 0.276 1.064 -2.320", "Si 0.449 -0.317 -1.076", "C -0.165 -2.053 -1.407", "O 2.149 -0.633 -1.245", "Si 3.221 -1.631 -1.943", "O 0.602 0.134 0.549", "Si 1.823 -0.249 1.595", "F -1.591 0.133 -0.673", "N -2.125 -0.936 1.682", "O -2.579 2.531 -0.535", "O -0.553 2.549 1.376", "O -1.770 1.253 3.444", "H 1.151 1.113 -2.986", "H 0.192 2.031 -1.796", "H -0.630 0.944 -2.931", "H 0.231 -2.404 -2.376", "H 0.235 -2.731 -0.634", "H -1.257 -2.150 -1.425", "H 3.016 -1.719 -3.416", "H 3.134 -3.012 -1.393", "H 4.595 -1.121 -1.694", "H 1.323 0.098 2.948", "H 2.137 -1.698 1.563", "H 3.056 0.533 1.339", "H -1.938 -0.522 0.725", "H -1.469 -1.703 1.857", "H -1.996 -0.194 2.408", "H -3.081 -1.302 1.731", "H -2.225 1.612 -0.679", "H -2.368 3.016 -1.346", "H -0.144 1.727 1.024", "H -1.283 2.726 0.739", "H -1.310 1.805 2.759", "H -1.107 1.107 4.136"], "intermediate 1": ["C -2.617 -0.967 -1.233", "Si -1.001 -0.231 -0.627", "C 0.250 0.486 -1.826", "O -0.559 -0.533 0.996", "Si -0.335 -1.941 1.822", "O -1.644 1.371 -0.144", "Si -2.648 1.704 1.108", "F -0.211 -1.955 -0.949", "N 2.464 -2.031 -0.979", "O 0.246 3.360 -0.002", "O 3.394 0.075 0.623", "O 1.307 1.429 1.727", "H -3.420 -0.222 -1.329", "H -2.959 -1.752 -0.538", "H -2.469 -1.450 -2.212", "H 0.473 -0.211 -2.647", "H -0.103 1.435 -2.255", "H 1.197 0.695 -1.301", "H -0.415 -1.591 3.263", "H 1.000 -2.540 1.579", "H -1.390 -2.939 1.525", "H -3.497 2.870 0.747", "H -1.897 2.059 2.341", "H -3.540 0.558 1.425", "H 2.816 -1.917 -1.935", "H 2.807 -1.234 -0.386", "H 1.413 -2.042 -0.990", "H 2.818 -2.915 -0.601", "H 0.742 3.467 -0.828", "H -0.437 2.672 -0.200", "H 3.912 0.707 0.101", "H 2.652 0.610 1.012", "H 0.591 0.779 1.555", "H 1.061 2.194 1.159"], "saddle 2": ["C 1.695 1.733 -1.570", "Si -0.113 1.534 -1.177", "C -1.045 2.781 -0.155", "O -0.721 -0.010 -1.163", "Si -1.452 -1.040 -2.209", "O 0.658 0.771 0.961", "Si 1.300 1.693 2.125", "F -0.702 1.947 -2.714", "N -1.581 -0.504 1.670", "O 2.196 -1.209 0.185", "O 0.859 -3.489 -0.319", "O -1.301 -3.307 1.325", "H 2.051 0.831 -2.094", "H 1.828 2.585 -2.256", "H 2.329 1.889 -0.689", "H -0.351 3.456 0.369", "H -1.697 3.396 -0.794", "H -1.668 2.289 0.607", "H -1.876 -2.237 -1.447", "H -0.517 -1.453 -3.286", "H -2.652 -0.423 -2.829", "H 2.362 0.972 2.890", "H 1.933 2.940 1.599", "H 0.277 2.127 3.126", "H -1.781 -0.318 2.657", "H -0.677 -0.003 1.375", "H -1.490 -1.536 1.527", "H -2.360 -0.154 1.106", "H 2.655 -0.889 -0.605", "H 1.598 -0.446 0.466", "H 1.370 -2.651 -0.150", "H 1.460 -4.207 -0.071", "H -0.526 -3.421 0.716", "H -2.060 -3.646 0.826"], "the products' complex": ["C 0.890 -2.673 -0.006", "Si 1.875 -1.248 -0.628", "C 3.573 -1.626 -1.235", "O 1.898 -0.056 0.512", "Si 2.749 1.279 1.010", "O -2.357 -0.104 0.011", "Si -3.001 -1.449 -0.601", "F 1.048 -0.589 -1.884", "N -0.780 1.642 -1.179", "O -0.623 0.051 2.026", "O -3.563 2.078 0.915", "O -0.904 2.814 1.564", "H 1.407 -3.147 0.844", "H 0.762 -3.428 -0.798", "H -0.105 -2.349 0.335", "H 4.063 -0.722 -1.633", "H 4.192 -2.021 -0.413", "H 3.537 -2.383 -2.034", "H 2.322 1.585 2.392", "H 2.441 2.421 0.117", "H 4.201 0.988 0.971", "H -4.460 -1.304 -0.899", "H -2.350 -1.861 -1.884", "H -2.877 -2.618 0.324", "H -1.438 0.876 -0.789", "H -1.253 2.195 -1.900", "H -0.535 2.253 -0.383", "H 0.062 1.214 -1.577", "H 0.239 -0.123 1.612", "H -1.283 -0.085 1.285", "H -3.190 1.222 0.550", "H -3.979 2.515 0.158", "H -0.697 1.894 1.848", "H -1.866 2.757 1.368"]}, "run_times": ["search by a learned potential (OrbMol-v2) plus a model of solvation (34 atoms): 908 s on 32 vCPUs (AMD EPYC).", "convergence of saddles, with the descents to their ends, by B3LYP-D4 in C-PCM water, in PySCF, 2 runs (34 atoms): 807 to 1,215 s each on 16 vCPUs (AMD EPYC, Intel Xeon).", "relaxation of the lowest candidates by B3LYP-D4 in C-PCM water, in PySCF, 3 runs (34 atoms): 594 to 2,409 s each on 16 vCPUs (AMD EPYC, Intel Xeon).", "vibrations by B3LYP-D4 in C-PCM water, in PySCF, 5 runs (34 atoms): 744 to 1,769 s each on 32 vCPUs (AMD EPYC).", "search by a learned potential (OrbMol-v2) plus a model of solvation, 3 runs (15 to 19 atoms): 131 to 397 s each on 16 vCPUs (AMD EPYC).", "relaxation of the lowest candidates by B3LYP-D4 in C-PCM water, in PySCF (19 atoms): 190 s on 8 vCPUs (Intel Xeon).", "vibrations by B3LYP-D4 in C-PCM water, in PySCF, 2 runs (15 to 19 atoms): 158 to 232 s each on 16 vCPUs (AMD EPYC, Intel Xeon).", "relaxation of the lowest candidates by B3LYP-D4 in C-PCM water, in PySCF, 4 runs (2 to 15 atoms): 12 to 198 s each on 4 vCPUs (AMD EPYC).", "vibrations by B3LYP-D4 in C-PCM water, in PySCF, 3 runs (2 to 15 atoms): 7 to 250 s each on 4 vCPUs (AMD EPYC).", "search by a learned potential (OrbMol-v2) plus a model of solvation, 2 runs (2 to 6 atoms): 11 to 18 s each on 4 vCPUs (AMD EPYC).", "def2-TZVPD single points in PySCF, in four functionals in SMD water, and in ωB97M-V also in C-PCM and a vacuum, 5 runs (34 atoms): 802 to 987 s each on 8 vCPUs (AMD EPYC, Intel Xeon).", "def2-TZVPD single points in PySCF, in four functionals in SMD water, and in ωB97M-V also in C-PCM and a vacuum, 5 runs (2 to 19 atoms): 11 to 334 s each on 4 vCPUs (AMD EPYC)."]}